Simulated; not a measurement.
{"formula": "YCoSn2", "space_group": "Cmcm", "property": "magnetic ground state among collinear orders", "method": {"name": "r²SCAN", "program": "dft", "known_error": "On metals of V to Ni other than oxides and halides in our tests, it told rightly whether a magnet has a net moment or is an antiferromagnet in 82 of 96, made strong magnets' net moments 14% too large on average, and gave moments to 13 of 22 that have no magnetic order. Its competing phases and elements may have used one too. Put on one zero, their energies agreed within 0.13 meV per atom in nine of ten, but about one magnetic run in fifty ended in another state."}, "notes": ["The moments are spins alone, and a site's is that within a sphere whose radius is about 0.4 of its atom's shortest bond.", "The values with spin–orbit coupling rest on a further run, with no atom moved and the spins started along c. All the others leave it out.", "r²SCAN puts the magnetic metals Cr, Fe and Co too low in energy beside many of their compounds, so one that has been made can seem unstable, most of all where that element is among its competing phases.", "Plain r²SCAN's moments in the antiferromagnetic metals that we tested were about right where the measured ones are large, but 1 to 2 μB too high where those are about 2 μB or less. Plain r²SCAN also gives moments, small or large, to many metals that have no magnetic order."], "caution": "Some of these results are doubtful; see the notes after them.", "structure": {"cell": {"a": 4.221, "b": 10.814, "c": 7.262}, "sites": [["Y", "4c", 0, 0.0683, 0.25], ["Co", "4c", 0, 0.7932, 0.25], ["Sn", "8f", 0, 0.356, 0.047]], "relaxed_in": "r²SCAN", "starting_structure": "a calculated one from the Alexandria database"}, "values": {"magnetic_order": "antiferromagnetic", "kind_of_order_is_decided_in_this_method": true, "net_moment_μB_per_formula_unit": 0.0, "site_moments_μB": {"Co": [0.92, -0.92]}, "with_spin_orbit": {"sizes_of_spin_moments_μB": {"Co": 0.91}}, "without_it_on_the_same_k_points": {"sizes_of_spin_moments_μB": {"Co": 0.91}}, "list_of_orders": [{"order": "the ground state's order (spins opposed in all of the Co–Co pairs at 4.21 Å, half at 4.30 Å, half at 5.75 Å and half at 5.80 Å)", "energy_meV_per_magnetic_atom": -8.9}, {"order": "spins opposed in none of the Co–Co pairs at 4.21 Å, half at 4.30 Å, half at 5.75 Å and all at 5.80 Å", "energy_meV_per_magnetic_atom": -3.2}, {"order": "parallel spins (0.6 μB on Co)", "energy_meV_per_magnetic_atom": 0}, {"order": "spins opposed in none of the Co–Co pairs at 4.21 Å, half at 4.30 Å, half at 5.75 Å and none at 5.80 Å (0.7 μB on Co)", "energy_meV_per_magnetic_atom": 0.7}]}, "ground_state": {"method": "r²SCAN", "program": "dft", "energy_above_hull_meV_per_atom": 77}, "notes_on_the_results": {"notes": ["By their coarse meshes of k-points, the list's energies can be several meV off.", "Learned potentials relaxed some other structures of this formula and put them higher, and DFT didn't calculate them, so one may still be lower.", "Spins are opposed in all of the Co–Co pairs at 4.22 Å and in half at 4.30 Å. The spins form alternating (111) layers, 3.5 Å apart.", "This is the lowest state found from 11 collinear starts. The list's distances and energies, per Co, are from rougher runs with fewer k-points, on the structure relaxed from parallel spins. With the two compared states relaxed and with the full k-points, this state lies 9.8 meV per Co below parallel spins. The list leaves out further states, from +1.4 up."]}}